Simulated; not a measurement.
{"material": "amorphous Hf₇₃Al₂₇ oxide", "family": "amorphous high-κ oxides", "design": {"base": "Hf", "second": "Al", "second_percent": 27, "third": null, "third_percent": 0, "fourth": null, "fourth_percent": 0, "nitrogen": 0}, "nominal_atomic_percent": {"Al": 9.42, "Hf": 25.48, "O": 65.1}, "method": "One cell of this glass, which learned potentials quenched from the melt and DFT then relaxed. One cell's values scatter about the glass's. Springs kept the hot anions from pairing. So fast a quench leaves more disorder than a real glass has, and the composition may really crystallise or unmix. VASP then calculated the cells in r²SCAN+rVV10 at one k-point, without spin. A learned potential proposes how the ions follow a strain or a field, and directions in which it slides are pinned. That can leave one cell's modulus a fifth too high. The moduli are Voigt's averages, an upper bound. Neighbours are counted within 1.32 times the cation's usual distance to its three nearest anions, and their means are over the cations. The mean bond length averages each kind of bond's median. The formation energy is from the elements' crystals and molecules, with no correction. The electrons' responses are plain r²SCAN's. The spectrum is of independent electrons on a finer mesh, with the empty bands raised by HSE06's shift. Tauc's line is fitted where α is 30,000 to 200,000 per cm, and no gap is given where it ends well below the cells' lowest transitions. The index is at 633 nm, from ε∞ in a finite field, with that spectrum's dispersion.", "check_against_measurements": {"summary": "Against measurements on dense films and bulk glasses of oxides and oxynitrides, this method's mean error, and its root-mean-square error in a change, were: density 1% low and 5% (45 cases); Young's modulus 18% low and 21% (29 cases); index 1% high and 3% (34 cases); dielectric constant κ 3% low and 37% (76 cases); Tauc gap 13% low and 23% (31 cases, and 1 with no value). Over amorphous materials of all sorts, they were 1% high and 2% for 50 bond lengths, and 1% high and 13% for 53 coordination numbers. No formation energy or thermal conductivity was compared.", "properties": {"density": {"bar": "met", "least_change_taken_as_resolved": "12%"}, "Young's modulus": {"bar": "missed, with an error in a change of 21% (23% among films), against a bar of 11% and 64% for predicting no change", "least_change_taken_as_resolved": "26%"}, "refractive index": {"bar": "missed, with an error in a change of 4.1% among films, against a bar of 3.5% and 19% for predicting no change", "least_change_taken_as_resolved": "7%"}, "dielectric constant κ": {"bar": "missed, with an error in a change of 37% (45% among films), against a bar of 15% and 90% for predicting no change", "least_change_taken_as_resolved": "57%"}, "Tauc gap": {"bar": "missed, with an error in a change of 23%, against a bar of 9% and 39% for predicting no change", "least_change_taken_as_resolved": "26%"}, "mean bond length": {"bar": "missed, with an error in a change of 2.7% among films, against a bar of 2% and 22% for predicting no change", "least_change_taken_as_resolved": "4%"}, "mean coordination number": {"bar": "missed, with an error in a change of 13% (15% among films), against a bar of 10% and 69% for predicting no change", "least_change_taken_as_resolved": "17%"}}}, "atoms_in_the_cell": {"Al": 10, "Hf": 26, "O": 67}, "density_g_per_cm3": 8.216, "youngs_modulus_gpa": 155.931, "mean_coordination": 6.139, "mean_bond_length_angstrom": 2.054, "formation_energy_ev_per_atom": -3.59, "static_dielectric_constant": 17.689, "refractive_index": 2.017, "tauc_gap_ev": 5.475, "bulk_modulus_gpa": 131.106, "shear_modulus_gpa": 59.892, "electronic_dielectric_constant": 3.96, "hse06_gap_between_levels_at_gamma_ev": 5.206, "failures": [], "structure_from_the_learned_potential": {"cubic_cell_side_angstrom": 10.686, "positions_angstrom": {"Al": [[7.837, 0.764, 7.378], [4.583, 8.7, 0.585], [2.332, 4.219, 2.103], [10.13, 5.483, 5.534], [2.594, 5.016, 7.932], [2.806, 8.879, 3.18], [0.032, 7.124, 2.4], [1.102, 0.538, 4.706], [3.429, 3.297, 10.157], [9.824, 3.218, 2.538]], "Hf": [[8.062, 5.461, 3.48], [3.486, 9.562, 6.366], [3.204, 0.296, 9.649], [3.286, 2.522, 6.659], [0.572, 9.028, 0.07], [8.807, 4.324, 8.316], [0.402, 1.826, 10.621], [5.879, 4.35, 5.832], [0.459, 5.187, 10.686], [6.459, 0.293, 1.234], [2.578, 6.299, 5.093], [8.113, 7.63, 1.016], [10.394, 8.53, 4.959], [7.73, 9.544, 9.266], [6.229, 2.616, 9.053], [3.86, 1.583, 3.683], [3.04, 7.677, 8.893], [9.551, 0.145, 2.251], [0.363, 10.491, 7.557], [5.414, 7.113, 3.787], [6.633, 10.382, 4.659], [10.466, 7.169, 8.093], [5.869, 6.07, 9.234], [7.526, 7.846, 6.401], [6.602, 4.156, 1.056], [9.193, 2.594, 5.444]], "O": [[10.527, 3.482, 9.6], [9.842, 4.311, 4.16], [7.26, 7.42, 2.757], [0.575, 3.853, 1.671], [5.195, 3.028, 7.318], [7.217, 9.751, 7.17], [2.203, 5.425, 3.358], [5.921, 8.515, 5.199], [8.344, 10.471, 0.42], [7.0, 7.643, 8.48], [0.597, 10.683, 1.163], [4.579, 2.969, 4.994], [1.123, 8.613, 8.681], [4.407, 1.857, 9.497], [9.907, 1.846, 3.673], [4.621, 10.48, 0.441], [0.934, 7.076, 0.762], [10.06, 4.047, 6.657], [4.56, 5.766, 5.052], [2.531, 4.543, 6.257], [7.677, 10.474, 2.889], [3.452, 2.931, 2.346], [2.975, 7.616, 6.886], [5.448, 0.505, 3.062], [7.515, 3.767, 4.908], [3.548, 8.129, 4.592], [9.607, 1.94, 1.247], [4.078, 5.876, 8.276], [2.239, 1.873, 5.002], [1.457, 6.041, 8.829], [8.412, 8.92, 4.941], [2.653, 0.689, 7.489], [8.071, 2.545, 7.56], [4.257, 8.229, 2.26], [9.931, 8.794, 6.955], [10.562, 10.195, 3.911], [1.27, 7.957, 3.423], [5.105, 4.207, 10.184], [3.991, 9.435, 8.366], [2.489, 4.646, 0.331], [7.773, 1.05, 5.588], [9.769, 6.745, 4.079], [4.724, 0.217, 5.518], [9.645, 5.86, 9.397], [2.351, 1.948, 0.103], [7.017, 6.075, 0.247], [2.669, 3.403, 8.507], [8.196, 3.854, 2.222], [9.825, 8.628, 1.78], [9.232, 0.17, 8.359], [6.316, 2.176, 0.75], [1.464, 9.737, 5.838], [2.669, 9.049, 10.648], [9.013, 6.335, 6.814], [0.979, 0.261, 9.44], [6.99, 6.243, 5.105], [6.784, 0.701, 8.962], [4.541, 7.309, 10.214], [9.419, 8.387, 9.768], [9.456, 6.047, 1.628], [2.541, 10.597, 3.472], [7.711, 3.747, 9.942], [6.505, 8.864, 0.335], [10.631, 1.168, 6.144], [6.817, 4.961, 7.73], [0.711, 6.64, 6.049], [6.046, 5.221, 2.746]]}}, "structure_relaxed_by_dft": {"cubic_cell_side_angstrom": 10.653, "positions_angstrom": {"Al": [[7.821, 0.764, 7.359], [4.557, 8.679, 0.571], [2.322, 4.213, 2.077], [10.116, 5.462, 5.515], [2.57, 4.983, 7.906], [2.801, 8.859, 3.158], [0.058, 7.092, 2.389], [1.133, 0.52, 4.702], [3.4, 3.279, 10.132], [9.772, 3.206, 2.517]], "Hf": [[8.036, 5.447, 3.48], [3.51, 9.512, 6.334], [3.182, 0.292, 9.62], [3.292, 2.499, 6.646], [0.574, 9.009, 0.074], [8.78, 4.322, 8.283], [0.376, 1.822, 10.6], [5.86, 4.348, 5.812], [0.416, 5.18, 0.013], [6.437, 0.276, 1.237], [2.568, 6.282, 5.077], [8.087, 7.614, 1.012], [10.36, 8.503, 4.941], [7.722, 9.512, 9.232], [6.21, 2.59, 9.046], [3.86, 1.6, 3.663], [3.036, 7.636, 8.86], [9.518, 0.139, 2.262], [0.386, 10.46, 7.538], [5.392, 7.092, 3.763], [6.631, 10.341, 4.672], [10.429, 7.159, 8.072], [5.857, 6.023, 9.221], [7.472, 7.797, 6.396], [6.534, 4.144, 1.077], [9.184, 2.583, 5.427]], "O": [[10.458, 3.475, 9.568], [9.819, 4.29, 4.143], [7.25, 7.389, 2.759], [0.573, 3.797, 1.653], [5.186, 3.029, 7.307], [7.206, 9.724, 7.126], [2.158, 5.425, 3.32], [5.868, 8.492, 5.22], [8.326, 10.409, 0.424], [6.99, 7.621, 8.473], [0.594, 0.014, 1.175], [4.581, 2.964, 4.974], [1.133, 8.587, 8.651], [4.387, 1.846, 9.463], [9.841, 1.836, 3.646], [4.606, 10.459, 0.44], [0.954, 7.063, 0.745], [10.05, 4.035, 6.641], [4.537, 5.754, 5.026], [2.523, 4.525, 6.228], [7.654, 10.4, 2.892], [3.494, 2.963, 2.309], [2.983, 7.57, 6.853], [5.45, 0.519, 3.067], [7.499, 3.755, 4.891], [3.538, 8.106, 4.566], [9.526, 1.931, 1.235], [4.062, 5.834, 8.259], [2.242, 1.879, 4.979], [1.432, 6.017, 8.787], [8.376, 8.861, 4.93], [2.628, 0.668, 7.474], [8.034, 2.544, 7.552], [4.261, 8.216, 2.251], [9.908, 8.782, 6.932], [10.538, 10.176, 3.914], [1.269, 7.948, 3.41], [5.059, 4.19, 10.172], [3.987, 9.395, 8.339], [2.458, 4.637, 0.312], [7.768, 1.054, 5.573], [9.748, 6.716, 4.047], [4.715, 0.252, 5.515], [9.588, 5.858, 9.369], [2.333, 1.936, 0.107], [6.967, 6.06, 0.298], [2.641, 3.37, 8.478], [8.158, 3.864, 2.198], [9.806, 8.594, 1.787], [9.219, 0.191, 8.339], [6.317, 2.155, 0.712], [1.48, 9.695, 5.82], [2.676, 9.016, 10.623], [8.991, 6.312, 6.772], [0.972, 0.248, 9.434], [6.954, 6.22, 5.092], [6.762, 0.679, 8.928], [4.544, 7.285, 10.177], [9.413, 8.362, 9.734], [9.466, 6.017, 1.585], [2.547, 10.575, 3.461], [7.635, 3.807, 9.9], [6.481, 8.839, 0.332], [10.614, 1.165, 6.115], [6.794, 4.985, 7.673], [0.713, 6.634, 6.028], [6.006, 5.213, 2.767]]}}, "run_times": ["melt and quench on the learned potential PET-MAD-S 1.6, 6 runs (98 to 103 atoms): 4,710 to 4,910 s each on 4 vCPUs (AMD EPYC).", "r²SCAN+rVV10 relaxation in VASP, 6 runs (98 to 103 atoms): 224 to 498 s each on 16 vCPUs (AMD EPYC, Intel Xeon).", "r²SCAN response to a field in VASP, 4 runs (98 to 103 atoms): 670 to 1,364 s each on 16 vCPUs (AMD EPYC, Intel Xeon).", "r²SCAN+rVV10 force constants in VASP, 4 runs (98 to 103 atoms): 366 to 830 s each on 16 vCPUs (AMD EPYC).", "r²SCAN+rVV10 elastic constants in VASP, 6 runs (98 to 103 atoms): 756 to 1,774 s each on 16 vCPUs (AMD EPYC, Intel Xeon).", "HSE06 levels in VASP, 4 runs (98 to 103 atoms): 146 to 325 s each on 16 vCPUs (AMD EPYC, Intel Xeon).", "r²SCAN optical spectrum in VASP, 4 runs (98 to 103 atoms): 541 to 836 s each on 16 vCPUs (AMD EPYC, Intel Xeon)."]}